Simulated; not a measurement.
{"formula": "VO(HPO4)·4H2O", "space_group": "P-1", "property": "band gap", "method": {"name": "HSE06, without phonons or spin–orbit coupling", "program": "dft", "known_error": "In our tests on seven magnetic oxides of Ti or V, HSE06's gap was 0.9 to 2.2 eV wider than the measured one."}, "notes": ["The least direct gap is taken within one spin.", "Excitations within a partly filled d shell can absorb light far below this gap.", "Coordinates of k are in the reciprocal axes of the conventional cell.", "The remaining notes are on the crystal's structure and ground state.", "r²SCAN+U+rVV10 can choose the wrong magnetic order, or give one to a crystal that really has none.", "A U can give moments to a compound with one d electron that really has none, as it does the metal SrVO₃, and VO₂, whose ions really pair."], "caution": "The crystal's structure or ground state is in some doubt; see the notes after the results.", "structure": {"cell": {"a": 6.358, "b": 8.758, "c": 13.073, "alpha": 79.9, "beta": 76.72, "gamma": 71.4}, "sites": [["V", "2i", 0.146, 0.4947, 0.1979], ["V", "2i", 0.2458, 0.8788, 0.6915], ["H", "2i", 0, 0.2472, 0.4393], ["H", "2i", 0.0588, 0.1818, 0.6153], ["H", "2i", 0.0759, 0.1765, 0.7365], ["H", "2i", 0.0785, 0.2384, 0.8981], ["H", "2i", 0.1825, 0.2214, 0.0573], ["H", "2i", 0.1562, 0.6094, 0.4952], ["H", "2i", 0.177, 0.5239, 0.9586], ["H", "2i", 0.1594, 0.7794, 0.1029], ["H", "2i", 0.2215, 0.8629, 0.4854], ["H", "2i", 0.2012, 0.3587, 0.5115], ["H", "2i", 0.2499, 0.0605, 1.0047], ["H", "2i", 0.3131, 0.8401, 0.9377], ["H", "2i", 0.3611, 0.989, 0.461], ["H", "2i", 0.4011, 0.4352, -0.0071], ["H", "2i", 0.3935, 0.3627, 0.6257], ["H", "2i", 0.4379, 0.8588, 0.2456], ["H", "2i", 0.432, 0.3809, 0.4494], ["H", "2i", 0.4825, 0.8347, 0.0123], ["P", "2i", 0.2829, 0.1166, 0.2672], ["P", "2i", 0.3753, 0.4993, 0.7558], ["O", "2i", 0.0343, 0.7389, 0.1493], ["O", "2i", 0.0529, 0.7207, 0.4889], ["O", "2i", 0.0515, 0.1197, 0.335], ["O", "2i", 0.0786, 0.4969, 0.3227], ["O", "2i", 0.149, 0.1262, 0.6705], ["O", "2i", 0.1469, 0.5127, 0.8304], ["O", "2i", 0.2032, 0.865, 0.8179], ["O", "2i", 0.2349, 0.178, 0.9892], ["O", "2i", 0.2504, 0.5003, 0.0203], ["O", "2i", 0.2738, 0.2587, 0.181], ["O", "2i", 0.3047, 0.9131, 0.5166], ["O", "2i", 0.3161, 0.4101, 0.5127], ["O", "2i", 0.3223, 0.8561, 0.0087], ["O", "2i", 0.3651, 0.6432, 0.6696], ["O", "2i", 0.3794, 0.9631, 0.2042], ["O", "2i", 0.4358, 0.1087, 0.3441], ["O", "2i", 0.4475, 0.343, 0.6952], ["O", "2i", 0.4504, 0.5274, 0.1756]], "relaxed_in": "r²SCAN+U+rVV10 (U = 1 eV on V)", "starting_structure": "a calculated one from the Materials Project"}, "values": {"band_gap_eV": 4.05, "gap_type": "indirect, but nearly direct", "valence_top_at": "Γ", "conduction_bottom_at": "zone-boundary point k = (0.5, 0.5, 0)", "least_direct_gap_eV": 4.06, "least_direct_gap_at": "zone-boundary point k = (0, 0.5, 0.5)", "sizes_of_the_largest_moments_within_atomic_spheres_μB": {"V": 0.72, "O": 0.12}}, "ground_state": {"method": "r²SCAN+U+rVV10", "program": "dft", "energy_above_hull_meV_per_atom": 3, "band_gap_eV": 2.34, "magnetic_order": "ferromagnetic", "kind_of_order_is_decided_in_this_method": false}, "notes_on_the_results": {"notes": ["Both edges belong to the majority spin.", "The remaining notes are on the crystal's structure and ground state.", "The magnetic order is undecided, since the lowest states are too close to rank with confidence."]}, "run_times": {"this_property": ["HSE06 single point with band energies (80 atoms, 16 k-points, bands at 6 k-points, spin-polarised): 2.7 min on 32 vCPUs (Intel Xeon)."]}}